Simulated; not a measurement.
{"material": "amorphous SiO₂/largely crystalline HfO₂ with an oxide layer of 50% Gd and 50% Yb", "family": "dipole layers between amorphous silica and largely crystalline hafnia", "design": {"dopant": "Gd", "codopant": "Yb", "share": 50}, "added_cations_1e14_per_cm2": {"Gd": 3.63, "Yb": 3.63}, "method": "Learned potentials made this structure. NEP89 quenched the two films, and PET-MAD relaxed them, and then, with every mass set to 25 u, melted the middle of the stack at 5000 K, held it at 3200 K for 4.5 ps, cooled it to 1400 K in 9 ps and then to 100 K, and relaxed it. r²SCAN in VASP at 420 eV (PAW, Γ point, dipole correction) then relaxed it for up to 12 steps, towards 0.12 eV/Å. Atoms tagged 0 stayed where the potentials put them, and those tagged 2 moved as one body. A threshold shift is the vacuum step of a blank, which is the same stack with a layer of HfO₂, less this stack's. The learned potential is poor for open 4f shells, so it melted Y in place of Gd, and only the DFT relaxation tells the two apart. There Gd is trivalent, with its 4f electrons held in the core, so their levels are left out of the gap. The learned potential is poor for open 4f shells, so it melted Lu in place of Yb, and only the DFT relaxation tells the two apart. There Yb is trivalent, with its 4f electrons held in the core, so their levels are left out of the gap. Our DFT code has no PAW file of Eu, Gd or Yb with 4f in the core, so VASP calculated these cells. The undoped ones are our DFT code's.", "check_against_measurements": "This method missed its check: for six elements, differences between mean shifts were 0.32 V off, where 0.25 was allowed and predicting no change gives 0.44. That supports a large change's direction, and not its size. The other quantities are unchecked. Measured with Gd alone, in other stacks: about −0.35 V from a cap of unknown dose, though +0.11 V without the gate's silicon overlayer (Caraveo-Frescas et al., Applied Physics Letters, 2012). No measured shift was compared for Yb.", "limits": "There is no silicon channel, gate metal or fixed charge, and the layer was put at the interface by hand. The potentials have no explicit long-range electrostatics. PET-MAD's energies favour large dipoles more than r²SCAN's do, so it probably exaggerates differences between layers. The slab's free faces can set its gap. The melt's height is fixed by an assumed volume for each oxide, which the added thickness mostly repeats.", "note": "This is one small glass. Its step scatters from glass to glass by 0.6 to 1.2 V, depending on the layer, so only the mean of many is a prediction. A state's shares are of its weight inside VASP's PAW spheres, and another division would give other shares.", "zero_of_the_shifts": "The blank only adds HfO₂ to HfO₂, which should shift nothing, yet its vacuum step lies 0.26 ± 0.05 V from that of the stack with no layer, for an unknown cause. So the zero of these shifts is unsure by about that much, and those from the blank were mostly more negative than the measured ones.", "threshold_shift_of_all_cells_V": {"mean": -0.424, "standard_error": 0.083, "cells": 128, "mean_from_the_stack_with_no_layer": -0.159}, "r2SCAN": {"vacuum_step_hafnia_less_silica_eV": 0.311, "slab_gap_eV": 3.923, "highest_filled_state_shares": {"O": 0.94, "Si": 0.0, "Hf": 0.06, "Gd": 0.0, "Yb": 0.0}, "lowest_empty_state_shares": {"O": 0.54, "Si": 0.4, "Hf": 0.0, "Gd": 0.02, "Yb": 0.04}, "threshold_shift_V": -1.896, "largest_force_left_eV_per_angstrom": 0.112, "dopants": {"Gd": {"effective_coordination_number": 5.35, "oxygen_bond_angstrom": 2.286, "share_of_its_oxygens_on_Si": 0.52, "share_of_its_oxygens_on_Hf": 0.52}, "Yb": {"effective_coordination_number": 5.2, "oxygen_bond_angstrom": 2.196, "share_of_its_oxygens_on_Si": 0.7, "share_of_its_oxygens_on_Hf": 0.25}}, "Si_O_Si_bridges": 40, "oxygens_on_one_Si": 15, "O_O_bonds": 0}, "structure_from_the_learned_potentials": {"cell_angstrom": [10.5, 10.5, 29.0], "elements": "O O Si O O O O Si O O O Si O O O Si O Si Si O O O O O O O Si O Si Si O O O Si O O Si O Si O Si O O O O Si O O Si O Si O O O O Si O O Si O O Si Si O O Si Si O Si Si O O O Hf O Hf O Hf Hf Hf Hf Hf O O O O O Hf O O O O O O O Hf O Hf O Hf O Hf O O Hf O Hf O Hf O O O Hf O O O O Hf O O O O O Hf O Hf Hf O O O Hf O Hf O O O O Hf O Hf O O O O O O O Gd Yb O Yb O O Yb O O Yb O O Gd Gd O O Gd", "tags": "01110110011110011111010011011001010100000110011000001100011110110000110111122212122222121112121122212221112212111122212212121121121111112222212111111111111111111111", "positions_angstrom": [[8.967, 6.445, 8.24], [1.021, 10.307, 14.89], [1.389, 3.832, 14.698], [5.003, 6.931, 9.647], [9.405, 0.626, 8.126], [5.177, 5.912, 15.14], [9.146, 4.921, 10.34], [9.169, 3.607, 6.371], [5.308, 5.463, 5.412], [4.062, 4.382, 12.43], [5.886, 6.527, 17.678], [6.273, 6.708, 16.096], [1.79, 9.635, 12.355], [7.286, 8.563, 8.004], [1.901, 3.538, 7.653], [1.172, 9.071, 13.796], [8.264, 0.379, 10.446], [2.075, 4.381, 9.052], [9.594, 10.472, 9.606], [2.707, 9.558, 9.758], [4.008, 9.13, 7.493], [3.663, 4.731, 9.182], [6.119, 5.39, 7.845], [0.86, 5.498, 8.913], [3.098, 1.086, 11.19], [5.813, 0.758, 11.527], [3.455, 10.267, 8.488], [6.499, 4.853, 11.057], [1.964, 10.399, 10.961], [6.698, 5.622, 6.293], [3.082, 10.198, 5.331], [0.489, 0.347, 10.354], [2.336, 0.606, 7.664], [7.05, 10.193, 11.31], [7.866, 4.524, 5.946], [1.119, 2.492, 15.564], [9.377, 0.523, 6.499], [7.292, 7.122, 5.937], [1.704, 3.716, 6.05], [3.676, 7.601, 5.197], [1.979, 0.696, 6.069], [10.255, 8.38, 13.579], [6.277, 9.079, 10.432], [3.804, 6.419, 7.377], [4.608, 0.813, 9.011], [2.355, 4.392, 12.006], [4.995, 2.88, 10.625], [8.884, 2.026, 6.047], [8.414, 7.812, 8.914], [9.402, 3.874, 7.956], [4.685, 5.792, 8.568], [0.396, 0.261, 5.922], [1.907, 3.752, 10.553], [1.602, 3.452, 13.104], [2.661, 4.949, 5.487], [9.754, 5.168, 8.861], [0.123, 4.007, 5.689], [0.133, 4.86, 15.017], [5.504, 3.819, 11.837], [5.386, 7.281, 12.242], [7.6, 7.034, 10.386], [7.172, 8.71, 6.37], [7.974, 5.532, 11.27], [6.252, 3.238, 13.148], [8.358, 9.813, 6.001], [4.127, 9.036, 5.876], [3.829, 6.07, 5.794], [2.122, 2.226, 5.494], [5.928, 7.55, 10.792], [4.597, 1.332, 10.576], [5.762, 9.239, 5.704], [9.528, 8.82, 9.445], [7.46, 9.952, 20.181], [7.444, 3.235, 18.033], [2.289, 7.949, 14.353], [3.848, 9.572, 22.268], [0.347, 5.691, 23.748], [2.095, 1.736, 23.371], [3.685, 8.723, 18.33], [7.344, 4.328, 22.278], [5.491, 5.665, 19.49], [2.097, 6.988, 23.376], [9.086, 5.739, 21.796], [7.348, 8.136, 23.803], [9.084, 0.488, 21.785], [0.346, 8.134, 23.799], [3.582, 9.71, 20.105], [0.346, 4.325, 22.273], [9.573, 10.209, 17.87], [0.377, 4.577, 20.152], [6.392, 1.347, 17.681], [5.599, 8.458, 21.987], [3.775, 4.56, 20.1], [2.095, 5.738, 21.793], [0.216, 1.889, 19.97], [0.029, 8.491, 18.303], [7.344, 2.883, 23.801], [7.346, 9.574, 22.268], [9.093, 3.212, 21.984], [9.182, 5.95, 19.692], [9.095, 8.458, 21.984], [0.345, 9.573, 22.27], [7.341, 0.441, 23.742], [1.979, 4.568, 18.123], [5.971, 10.266, 16.404], [0.312, 9.812, 20.136], [9.092, 1.738, 23.37], [5.594, 3.212, 21.987], [1.974, 0.603, 19.71], [5.598, 5.74, 21.794], [3.971, 1.652, 19.587], [6.342, 8.312, 15.734], [0.292, 3.31, 18.543], [5.467, 1.132, 14.975], [3.848, 0.438, 23.741], [2.098, 3.209, 21.982], [0.346, 2.882, 23.794], [9.084, 0.647, 19.606], [5.593, 0.489, 21.783], [3.847, 8.133, 23.799], [7.942, 10.421, 15.458], [2.096, 8.459, 21.984], [7.332, 4.958, 20.03], [5.598, 6.987, 23.381], [8.787, 7.571, 18.747], [3.592, 3.197, 18.406], [5.594, 1.734, 23.371], [3.994, 9.656, 16.442], [0.475, 7.076, 19.831], [0.338, 0.441, 23.741], [5.885, 0.623, 19.596], [8.895, 2.319, 14.376], [2.137, 6.009, 19.609], [2.084, 7.309, 17.84], [3.84, 2.567, 16.56], [9.165, 4.594, 18.169], [7.343, 5.692, 23.758], [9.095, 6.989, 23.38], [3.843, 2.881, 23.8], [3.846, 4.325, 22.275], [2.093, 0.486, 21.788], [3.947, 7.048, 19.571], [3.846, 5.691, 23.75], [5.572, 9.537, 18.369], [1.959, 9.886, 18.062], [10.246, 7.888, 16.38], [1.864, 1.963, 18.127], [2.553, 0.772, 16.233], [9.752, 1.063, 15.864], [7.562, 9.849, 12.771], [7.189, 1.232, 13.804], [7.074, 3.629, 16.07], [7.782, 6.281, 15.606], [3.783, 6.588, 13.482], [5.496, 3.979, 18.322], [7.498, 2.025, 19.767], [8.536, 4.465, 14.614], [9.27, 2.177, 17.683], [2.7, 4.804, 15.021], [8.565, 8.297, 14.889], [1.371, 6.578, 15.883], [2.183, 5.953, 12.208], [8.338, 5.62, 12.789], [5.077, 3.573, 15.18]]}, "structure_after_r2SCAN": {"cell_angstrom": [10.5, 10.5, 29.0], "elements": "O O Si O O O O Si O O O Si O O O Si O Si Si O O O O O O O Si O Si Si O O O Si O O Si O Si O Si O O O O Si O O Si O Si O O O O Si O O Si O O Si Si O O Si Si O Si Si O O O Hf O Hf O Hf Hf Hf Hf Hf O O O O O Hf O O O O O O O Hf O Hf O Hf O Hf O O Hf O Hf O Hf O O O Hf O O O O Hf O O O O O Hf O Hf Hf O O O Hf O Hf O O O O Hf O Hf O O O O O O O Gd Yb O Yb O O Yb O O Yb O O Gd Gd O O Gd", "tags": "01110110011110011111010011011001010100000110011000001100011110110000110111122212122222121112121122212221112212111122212212121121121111112222212111111111111111111111", "positions_angstrom": [[8.967, 6.445, 8.24], [0.842, 10.562, 14.742], [1.191, 4.114, 14.549], [4.987, 7.006, 9.564], [9.405, 0.626, 8.126], [4.952, 6.263, 15.004], [9.083, 4.94, 10.316], [9.169, 3.607, 6.371], [5.308, 5.463, 5.412], [3.959, 4.42, 12.346], [5.715, 6.937, 17.491], [6.076, 7.08, 15.905], [1.815, 9.765, 12.343], [7.286, 8.563, 8.004], [1.901, 3.538, 7.653], [1.028, 9.277, 13.725], [8.273, 0.38, 10.434], [2.069, 4.384, 9.04], [9.602, 10.47, 9.6], [2.716, 9.581, 9.766], [4.008, 9.13, 7.493], [3.648, 4.757, 9.184], [6.119, 5.39, 7.845], [0.86, 5.498, 8.913], [3.101, 1.169, 11.14], [5.835, 0.879, 11.476], [3.455, 10.267, 8.488], [6.401, 4.989, 10.917], [1.972, 10.473, 10.932], [6.698, 5.622, 6.293], [3.082, 10.198, 5.331], [0.498, 0.385, 10.31], [2.336, 0.606, 7.664], [7.024, 10.255, 11.281], [7.866, 4.524, 5.946], [0.899, 2.796, 15.432], [9.377, 0.523, 6.499], [7.292, 7.122, 5.937], [1.704, 3.716, 6.05], [3.676, 7.601, 5.197], [1.979, 0.696, 6.069], [10.129, 8.621, 13.354], [6.222, 9.161, 10.407], [3.804, 6.419, 7.377], [4.608, 0.813, 9.011], [2.275, 4.488, 11.906], [4.985, 2.96, 10.514], [8.884, 2.026, 6.047], [8.414, 7.812, 8.914], [9.402, 3.874, 7.956], [4.685, 5.792, 8.568], [0.396, 0.261, 5.922], [1.878, 3.72, 10.502], [1.415, 3.639, 12.99], [2.661, 4.949, 5.487], [9.754, 5.168, 8.861], [0.123, 4.007, 5.689], [-0.053, 5.136, 14.884], [5.416, 3.951, 11.713], [5.265, 7.36, 12.166], [7.559, 7.114, 10.323], [7.172, 8.71, 6.37], [7.894, 5.618, 11.179], [6.211, 3.44, 13.008], [8.358, 9.813, 6.001], [4.127, 9.036, 5.876], [3.829, 6.07, 5.794], [2.122, 2.226, 5.494], [5.856, 7.632, 10.741], [4.594, 1.413, 10.532], [5.762, 9.239, 5.704], [9.538, 8.823, 9.424], [7.256, 10.45, 19.943], [7.228, 3.684, 17.874], [2.099, 8.13, 14.308], [3.628, 10.096, 22.014], [0.127, 6.215, 23.494], [1.875, 2.26, 23.118], [3.486, 9.183, 18.166], [7.124, 4.852, 22.024], [5.27, 6.11, 19.272], [1.877, 7.512, 23.122], [8.866, 6.262, 21.543], [7.128, 8.66, 23.549], [8.864, 1.012, 21.531], [0.126, 8.658, 23.545], [3.369, 10.214, 19.891], [0.126, 4.849, 22.02], [9.382, 10.654, 17.667], [0.17, 5.059, 19.896], [6.233, 1.754, 17.483], [5.379, 8.982, 21.734], [3.514, 5.038, 19.845], [1.875, 6.261, 21.539], [-0.009, 2.372, 19.747], [-0.186, 8.938, 18.118], [7.124, 3.407, 23.547], [7.126, 10.098, 22.014], [8.873, 3.736, 21.731], [8.956, 6.41, 19.446], [8.875, 8.982, 21.73], [0.125, 10.097, 22.016], [7.12, 0.965, 23.489], [1.726, 5.113, 17.816], [5.818, 10.604, 16.261], [0.105, 10.303, 19.893], [8.872, 2.261, 23.117], [5.374, 3.735, 21.733], [1.757, 1.099, 19.479], [5.377, 6.264, 21.541], [3.771, 2.132, 19.329], [6.143, 8.674, 15.54], [0.07, 3.773, 18.323], [5.287, 1.422, 14.806], [3.628, 0.962, 23.487], [1.878, 3.732, 21.728], [0.126, 3.405, 23.54], [8.862, 1.138, 19.382], [5.373, 1.012, 21.529], [3.626, 8.657, 23.545], [7.768, 10.751, 15.344], [1.876, 8.982, 21.73], [7.118, 5.411, 19.784], [5.378, 7.511, 23.127], [8.563, 8.033, 18.511], [3.363, 3.675, 18.181], [5.374, 2.258, 23.117], [3.846, 9.97, 16.266], [0.227, 7.534, 19.625], [0.118, 0.964, 23.487], [5.668, 1.098, 19.375], [8.696, 2.614, 14.271], [1.912, 6.496, 19.403], [1.861, 7.831, 17.747], [3.648, 2.962, 16.376], [8.949, 5.053, 17.92], [7.123, 6.215, 23.505], [8.875, 7.512, 23.126], [3.623, 3.404, 23.547], [3.626, 4.849, 22.021], [1.873, 1.01, 21.534], [3.755, 7.501, 19.351], [3.626, 6.214, 23.496], [5.371, 9.974, 18.206], [1.79, 10.39, 17.838], [10.096, 8.24, 16.217], [1.656, 2.486, 17.953], [2.429, 1.118, 16.011], [9.579, 1.394, 15.765], [7.479, 9.939, 12.763], [7.048, 1.46, 13.665], [6.874, 4.004, 15.914], [7.565, 6.62, 15.388], [3.551, 6.812, 13.387], [5.273, 4.414, 18.121], [7.264, 2.513, 19.577], [8.362, 4.741, 14.521], [9.045, 2.616, 17.519], [2.517, 5.092, 14.786], [8.405, 8.622, 14.688], [1.195, 6.801, 15.907], [2.144, 6.065, 11.962], [8.219, 5.826, 12.685], [4.915, 3.895, 14.981]]}, "run_times": ["melt and quench of 2 cells with the learned potential PET-MAD, 64 runs (164 atoms): 2,868 to 4,470 s each on 4 vCPUs (AMD EPYC, Intel Xeon).", "r²SCAN relaxation in VASP, 128 runs (164 atoms): 917 to 5,126 s each on 16 vCPUs (AMD EPYC, Intel Xeon).", "HSE06 single point in VASP, 4 runs (164 atoms): 1,371 to 2,022 s each on 16 vCPUs (AMD EPYC, Intel Xeon)."]}